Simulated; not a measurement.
{"formula": "As2S3", "space_group": "P2_1/c", "property": "the elastic constants, and the bulk, shear and Young's moduli, in a hybrid", "method": {"name": "small strains in a hybrid, starting from the crystal as relaxed in PBE0", "program": "dft", "run_in": "PBE0", "as_run": ["The DFT code strained the relaxed crystal in PBE0. Its stresses are corrected for a coarse k-mesh by runs of r²SCAN."], "by_quantity": ["bulk modulus: PBE0, Hill's mean"], "in_general": "The crystal is strained slightly along each independent direction, in the hybrid that relaxed it and its own magnetic order. Each cell's atoms are relaxed on a coarse k-mesh, and r²SCAN's change of stress on a fine one corrects for that, except in a magnetic or correlated insulator, or where a strain nearly closes r²SCAN's gap. The moduli are Hill's means at 0 K. The DFT code relaxes the crystal and each strained cell's atoms, and gives the stresses. Our own scripts combine them and fit the constants."}, "notes": ["The DFT code strained the relaxed crystal in PBE0. Its stresses are corrected for a coarse k-mesh by runs of r²SCAN."], "caution": "Some of these results are doubtful; see the notes after them.", "structure": {"cell": {"a": 4.672, "b": 11.083, "c": 12.066, "beta": 112.5}, "sites": [["As", "4e", 0.0417, 0.3135, 0.2274], ["As", "4e", 0.3374, 0.1796, 0.0231], ["S", "4e", 0.0781, 0.7345, 0.1224], ["S", "4e", 0.1367, 0.1329, 0.1613], ["S", "4e", 0.4338, 0.642, 0.909]], "relaxed_in": "PBE0", "starting_structure": "a measured one from the Crystallography Open Database"}, "values": {"bulk_modulus_in_GPa": 7, "shear_modulus_in_GPa": 4, "Young's_modulus_in_GPa": 10}, "notes_on_the_results": {"notes": ["Elastic constants in GPa (atoms relaxed under strains of about 1%, x along a and y in the plane of a and b): C₁₁ = 14.0, C₁₂ = 0.3, C₁₃ = 14.2, C₂₂ = 3.4, C₂₃ = 2.3, C₃₃ = 44.2, C₄₄ = 1.3, C₅₅ = 16.5, C₆₆ = 0.7, C₁₅ = −0.5, C₂₅ = 0.5, C₃₅ = −0.7, C₄₆ = 0.0.", "A polycrystal, by Hill's mean: bulk modulus 6.6 GPa, shear modulus 4.2 GPa, Young's modulus 10.4 GPa, Poisson's ratio 0.24. The crystal is so anisotropic that the mean is only a rough guide, since Reuss's and Voigt's bounds put the bulk modulus between 2.7 and 10.6 GPa and the shear modulus between 1.7 and 6.7 GPa.", "Held at the hybrid's lattice and not its own, and with its atoms relaxed, r²SCAN gives a bulk modulus of 5.9 GPa and a shear modulus of 3.8 GPa."], "on_the_method": {"caveats": ["Its layers, chains or molecules are all but unbound in this functional, so its volume probably depends on where the relaxation stopped."]}}, "run_times": {"this_calculation": ["r²SCAN relaxation in a fixed cell for the elastic constants, 9 runs (20 atoms, 32 k-points): from 58 s (11 steps) to 3.6 min (15 steps) on 16 vCPUs, summing to 17 min.", "PBE0 relaxation in a fixed cell for the elastic constants, 8 runs (20 atoms, 8 k-points): from 4.9 min (5 steps) to 20 min (7 steps) on 16 vCPUs, summing to 99 min.", "r²SCAN single point for the elastic constants, 12 runs (20 atoms): from 8 s (8 k-points) to 17 s (32 k-points) on 4 vCPUs (AMD EPYC), summing to 2.4 min.", "r²SCAN single point for the elastic constants, 4 runs (20 atoms, 32 k-points): 6 to 13 s each on 16 vCPUs, summing to 45 s.", "Together these used 31 vCPU-hours."]}}